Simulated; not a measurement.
{"formula": "FeCr2O4", "space_group": "Fd-3m", "property": "relaxed structure and ground state", "method": {"name": "r²SCAN+rVV10", "program": "dft", "in_general": "The crystal is relaxed with density functional theory in a plane-wave PAW code, using r²SCAN+rVV10, with spin. That is r²SCAN, a meta-GGA functional, with the nonlocal rVV10 term for dispersion forces. DFT starts from a learned potential's guess (PET-MAD or PET-OMat) where that lies near the starting structure, and from the starting structure too where the guess goes far. A few collinear magnetic orders are tried wherever a moment survives, and the relaxation keeps the starting symmetry unless such an order lowers it. All this is at 0 K, for perfectly ordered crystals, without zero-point energy, spin–orbit coupling or a Hubbard U."}, "caution": "Some of these results are doubtful; see the notes after them.", "values": {"volume_Å3_per_atom": 10.31, "density_g_per_cm3": 5.15, "formation_energy_eV_per_atom": -2.182, "cohesive_energy_eV_per_atom": 5.58, "band_gap_eV": 0.7, "least_direct_gap_eV": 0.72, "magnetic_order": "antiferromagnetic", "net_spin_moment_μB_per_formula_unit": 0.0, "largest_atomic_spin_moment_μB": 3.22}, "structure": {"origin_choice": 2, "cell": {"a": 8.328}, "sites": [["Fe", "8a", 0.125, 0.125, 0.125], ["Cr", "16d", 0.5, 0.5, 0.5], ["O", "32e", 0.2615, 0.2615, 0.2615]], "relaxed_in": "r²SCAN+rVV10", "starting_structure": "a measured one from the Crystallography Open Database", "before_relaxation": {"space_group": "Fd-3m", "origin_choice": 2, "cell": {"a": 8.376}, "sites": [["Fe", "8a", 0.125, 0.125, 0.125], ["Cr", "16d", 0.5, 0.5, 0.5], ["O", "32e", 0.2627, 0.2627, 0.2627]]}}, "measured": ["Measured at an unlisted temperature: a = 8.376 Å (Lenaz et al., Physics and Chemistry of Minerals, 2004; COD 9007325). The relaxed volume is 1.7% smaller. In the measured cell, the relaxed fractional coordinates put every atom within 0.02 Å of its measured place."], "notes_on_the_results": {"notes": ["Relaxed FeCr₂O₄: space group Fd-3m, 14 atoms in the primitive cell, 10.31 Å³ per atom, 5.15 g/cm³", "Neighbours: Fe has 4 O at 1.97 Å [FeO₄ tetrahedron]. Cr has 6 O at 1.99 Å [CrO₆ octahedron, angles 84 to 96°]. O has 1 Fe at 1.97 Å and 3 Cr at 1.99 Å. The shortest Cr–Cr distance is 2.94 Å, Fe–Cr 3.45 Å and Fe–Fe 3.61 Å.", "Formation energy: −2.182 eV per atom, from ferromagnetic bcc Fe (space group Im-3m), antiferromagnetic bcc Cr (space group Im-3m) and O₂ molecules.", "Cohesive energy: 5.58 eV per atom, from free atoms. The elements' own are Fe 4.92, Cr 3.75, O 2.85. The calculated values leave out spin–orbit coupling, which hardly changes the cohesive energy of this crystal. That estimate has only the changes in the elements' own cohesive energies.", "Magnetism: undecided, since the states that were compared may fill their orbitals differently. The results here are for the one that ends lowest, which is antiferromagnetic, with no net moment. Spins are opposed in half of the Cr–Cr pairs at 2.94 Å and in 7/12 of the Cr–Fe pairs at 3.45 Å. The spins form (110) layers 1.5 Å apart, two up and two down. The moments within atomic spheres, whose radii are about 0.4 of each atom's shortest bond and so grow with it, are Fe ±3.22; Cr ±2.42 and ±2.38; O ±0.05 μB.", "This is the lowest state found from 22 collinear starts. On the structure to which parallel spins first relaxed, rougher runs with fewer k-points give the states these energies in meV per Fe or Cr atom, by the share of pairs that are opposed: this order (half of Cr–Cr at 2.95 Å and half of Fe–Fe at 3.62 Å), −114; 7/12 of Cr–Cr at 2.95 Å and 1/4 of Fe–Fe at 3.62 Å, −113; 2/3 of Cr–Cr at 2.95 Å and half of Fe–Fe at 3.62 Å, −108; Cr opposed to Fe, −81; parallel, 0. With each relaxed and with the full k-points, this state lies 72 meV per Fe or Cr atom below parallel spins. The list leaves out further states, from −100 up. In the list, the states at −81 and 0 are metals.", "The starting symmetry leaves electrons in a partly filled degenerate level, which this order's lower symmetry splits. Parallel spins weren't found with it split alike, so the difference between the two isn't a coupling of spins alone, and isn't counted as one.", "This order strains the crystal by up to 1.6% and shifts atoms by up to 0.05 Å, which is averaged out in the structure above.", "Band gap (r²SCAN+rVV10): 0.70 eV, indirect. The least direct gap is 0.72 eV. That is in the zone of the magnetic cell, which is twice as large as the crystal's primitive cell and folds its bands."]}, "run_times": {"this_calculation": ["r²SCAN+rVV10 single point, 15 runs (14 atoms): from 6 s (5×5×5 k-mesh, light settings) to 41 s (5×5×5 k-mesh, spin-polarised, light settings) on 4 vCPUs, summing to 5.3 min.", "r²SCAN+rVV10 single point, 16 runs (spin-polarised): from 9 s (14 atoms, 5×5×5 k-mesh, light settings) to 74 s (28 atoms, 64 k-points, light settings) on 16 vCPUs, summing to 8.1 min.", "r²SCAN+rVV10 relaxation, 5 runs (spin-polarised): from 17 s (14 atoms, 7×7×7 k-mesh, 2 steps) to 8.8 min (28 atoms, 150 k-points, 9 steps) on 16 vCPUs, summing to 14 min.", "r²SCAN+rVV10 single point with band energies, 3 runs (28 atoms, 150 k-points, spin-polarised): from 41 s (bands at 25 k-points) to 1.7 min (bands at 20 k-points) on 16 vCPUs, summing to 3.7 min.", "Together these used 7.2 vCPU-hours."]}}